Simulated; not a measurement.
{"material": "Ba₀.₅Sr₀.₅Hf₀.₅Sn₀.₅O₃/Ba₀.₅Pb₀.₅Zr₀.₇₅Ge₀.₂₅O₃ on Ba₀.₅Sr₀.₅Hf₀.₅Sn₀.₅O₃(001)", "family": "junctions of perovskite oxides", "design": {"substrate": "Ba0.5Sr0.5Hf0.5Sn0.5O3", "face": "001", "first": "Ba0.5Sr0.5Hf0.5Sn0.5O3", "second": "Ba0.5Pb0.5Zr0.75Ge0.25O3"}, "junction": "Ba₀.₅Sr₀.₅Hf₀.₅Sn₀.₅O₃/Ba₀.₅Pb₀.₅Zr₀.₇₅Ge₀.₂₅O₃ on Ba₀.₅Sr₀.₅Hf₀.₅Sn₀.₅O₃(001)", "structure": "perovskite", "substrate": "Ba₀.₅Sr₀.₅Hf₀.₅Sn₀.₅O₃", "face": "(001)", "method": {"program": "dft", "version": "0.2.0 for most permittivities and relaxations of superlattices", "settings": "PAW at 520 eV. Each layer is relaxed in r²SCAN as a strained bulk crystal. Its band edges are those of a dielectric-dependent hybrid, which is PBE0 with its share of exact exchange set once to the inverse of the layer's electronic permittivity in r²SCAN. r²SCAN adds the shifts from a finer k-mesh and from spin–orbit coupling. The potentials at the atoms of an r²SCAN superlattice line up the two layers, whose middles are held while the interfaces relax, and the barriers are the mean of its two interfaces'."}, "check_against_measurements": {"summary": "The barrier for holes was compared with five measured junctions (Schafranek et al., 2011; Treske et al., 2015; Baniecki et al., 2017; Kim et al., 2019; Hoffmann et al., 2026), which are too few for a verdict. Two of the five are photoemission values that their authors think 0.3 and 0.4 eV too small, and two more junctions were left out since laboratories disagree. Its mean error was 0.58 eV in a value, more than the measured values' mean size of 0.34 eV, and 0.43 eV in a change between two junctions, which beats predicting no change (0.73 eV) only through one of the five. Two barriers calculated as 1.1 eV were measured as 0.16 and 0.30 eV, and one calculated as −0.54 eV as 0.15 eV. HSE06, which hadn't been chosen beforehand, did better on the same five, with 0.37 eV in a value and 0.16 eV in a change. The barrier for electrons did worse than predicting no change, with a mean error of 1.2 eV on six junctions, whose values were derived from valence offsets and gaps, or from tunnelling fits that their authors call underestimates (Kim et al., 2017 and 2019; Cho et al., 2021). Alloys and the gaps are unchecked.", "properties": {"barrier for holes": {"bar": "missed, with too few cases, an error in a change of 0.43 eV, against a bar of 0.35 and 0.73 for predicting no change, and an error in a value of 0.58 eV, against a bar of 0.17", "least_change_taken_as_resolved": "0.75 eV"}}, "failed": {"barrier for electrons": "an error in a change of 0.83 eV, against a bar of 0.13 and 0.27 for predicting no change"}}, "warnings": "An alloy is one small ordered cell, the interfaces are undoped, and the atoms don't vibrate. Whether a layer could be grown, or would relax its strain, separate or take another structure, is untested. Each bulk layer keeps a centre of inversion, so a ferroelectric is calculated unpolarised. The superlattice's free planes can polarise. In five junctions with a titanate, barring their moves in the plane changed the r²SCAN line-up by up to 0.05 eV. Relaxed in the DFT code's r²SCAN, eleven alloys' lattice constants lay from 0.1% below to 0.8% above the interpolated ones, so an alloy's strains can be out by that much. Two B cations in equal amounts are in rock-salt order, whose gap may be far from a random alloy's. The layers share an AO plane at one interface and a BO₂ plane at the other, and the barriers are the mean of the two. Those planes leave no charge even where the cations' valences differ, so any electron gas is left out.", "definitions": "The barrier for electrons is the second layer's conduction edge less the first's, and that for holes is the first's valence edge less the second's. Of the four methods, the last is the result, and the only one that the check against measurements speaks of. The substrate only sets the lattice in the plane. Strain is positive under tension, against a lattice that in an alloy is interpolated linearly between calculated ones.", "barriers_from_the_first_layer_into_the_second_eV": {"r²SCAN": {"electrons": -0.799, "holes": -0.343}, "HSE06": {"electrons": -0.704, "holes": -0.615}, "dielectric-dependent hybrid": {"electrons": -0.853, "holes": -0.875}, "that hybrid with spin–orbit coupling": {"electrons": -1.232, "holes": -0.875}}, "calculated_alignment": "straddling (type I)", "layers": [{"material": "Ba₀.₅Sr₀.₅Hf₀.₅Sn₀.₅O₃", "is_an_ordered_model_of_an_alloy": true, "strains_along_the_cell_vectors_in_the_plane_percent": [0.0, 0.0], "principal_strains_in_the_plane_percent": [0.0, 0.0], "strain_along_the_growth_percent": 0.02, "mean_bonds_A": {"Hf–O": 2.072, "Sn–O": 2.061}, "mean_B_O_B_angles_degrees": {"in the plane": 170.6, "across the plane": 166.4}, "electronic_permittivity_r2scan": 4.07, "share_of_exact_exchange": 0.246, "orbitals_of_the_edges_r2scan": {"valence": {"O 2p": 0.996}, "conduction": {"O 2s": 0.28, "O 2p": 0.123, "Hf 5s": 0.006, "Hf 6s": 0.103, "Sn 5s": 0.252, "Ba 5s": 0.012, "Ba 6s": 0.11, "Sr 4s": 0.007, "Sr 5s": 0.106}}, "gap_eV": {"r²SCAN": 4.947, "HSE06": 5.908, "dielectric-dependent hybrid": 6.609, "that hybrid with spin–orbit coupling": 6.613}, "structure_before_relaxing_A": {"symbols": ["O", "O", "O", "O", "O", "O", "O", "O", "O", "O", "O", "O", "Hf", "Sn", "Sn", "Hf", "Ba", "Sr", "Ba", "Sr"], "cell": [[5.813, 0.0, 0.0], [0.0, 5.813, 0.0], [0.0, 0.0, 8.221]], "positions": [[1.307925, 1.598575, -0.205521], [4.214425, 1.307925, 0.205521], [1.598575, 4.505075, -0.205521], [4.505075, 4.214425, 0.205521], [0.290656, 0.0, 2.05525], [2.615844, 2.9065, 2.05525], [1.307925, 1.598575, 4.316021], [4.214425, 1.307925, 3.904979], [1.598575, 4.505075, 4.316021], [4.505075, 4.214425, 3.904979], [-0.290656, 0.0, 6.16575], [3.197156, 2.9065, 6.16575], [0.0, 0.0, 0.0], [2.9065, 2.9065, 0.0], [0.0, 0.0, 4.1105], [2.9065, 2.9065, 4.1105], [2.9065, 0.0, 2.05525], [0.0, 2.9065, 2.05525], [2.9065, 0.0, 6.16575], [0.0, 2.9065, 6.16575]]}, "structure_after_relaxing_A": {"symbols": ["O", "O", "O", "O", "O", "O", "O", "O", "O", "O", "O", "O", "Hf", "Sn", "Sn", "Hf", "Ba", "Sr", "Ba", "Sr"], "cell": [[5.813, 0.0, 0.0], [0.0, 5.813, 0.0], [0.000286, 0.000641, 8.222355]], "positions": [[1.367741, 1.548345, 7.985666], [4.306955, 1.40888, 0.003078], [1.506331, 4.404761, 8.219277], [4.445546, 4.265296, 0.236689], [0.14086, 0.200669, 2.061279], [2.700374, 2.771075, 2.049877], [1.357744, 1.540589, 4.347872], [4.314238, 1.399557, 4.105598], [1.499048, 4.414083, 4.116758], [4.455542, 4.273052, 3.874483], [5.672426, -0.200029, 6.161077], [3.112912, 3.042566, 6.172479], [-0.0, -0.0, 0.0], [2.9065, 2.9065, 0.0], [0.000143, 0.00032, 4.111178], [2.906643, 2.90682, 4.111178], [2.92547, -0.019143, 2.055467], [0.028342, 2.876463, 2.055454], [2.887816, 0.019784, 6.166889], [-0.028056, 2.937178, 6.166901]]}}, {"material": "Ba₀.₅Pb₀.₅Zr₀.₇₅Ge₀.₂₅O₃", "is_an_ordered_model_of_an_alloy": true, "strains_along_the_cell_vectors_in_the_plane_percent": [0.33, 0.33], "principal_strains_in_the_plane_percent": [0.33, 0.33], "strain_along_the_growth_percent": 0.58, "mean_bonds_A": {"Zr–O": 2.101, "Ge–O": 1.953}, "mean_B_O_B_angles_degrees": {"in the plane": 170.7, "across the plane": 174.5}, "electronic_permittivity_r2scan": 5.09, "share_of_exact_exchange": 0.196, "orbitals_of_the_edges_r2scan": {"valence": {"O 2p": 0.775, "Pb 6s": 0.204, "Pb 6p": 0.016}, "conduction": {"O 2s": 0.009, "O 2p": 0.068, "Zr 4d": 0.88, "Ge 4s": 0.032, "Pb 6p": 0.006}}, "gap_eV": {"r²SCAN": 3.806, "HSE06": 4.589, "dielectric-dependent hybrid": 4.881, "that hybrid with spin–orbit coupling": 4.505}, "structure_before_relaxing_A": {"symbols": ["O", "O", "O", "O", "O", "O", "O", "O", "O", "O", "O", "O", "Zr", "Zr", "Zr", "Ge", "Ba", "Pb", "Ba", "Pb"], "cell": [[5.813, 0.0, 0.0], [0.0, 5.813, 0.0], [0.0, 0.0, 8.17792]], "positions": [[1.307925, 1.598575, -0.204447], [4.214425, 1.307925, 0.204447], [1.598575, 4.505075, -0.204447], [4.505075, 4.214425, 0.204447], [0.290652, 0.0, 2.04448], [2.615848, 2.9065, 2.04448], [1.307925, 1.598575, 4.293407], [4.214425, 1.307925, 3.884513], [1.598575, 4.505075, 4.293407], [4.505075, 4.214425, 3.884513], [-0.290652, 0.0, 6.13344], [3.197152, 2.9065, 6.13344], [0.0, 0.0, 0.0], [2.9065, 2.9065, 0.0], [0.0, 0.0, 4.08896], [2.9065, 2.9065, 4.08896], [2.9065, 0.0, 2.04448], [0.0, 2.9065, 2.04448], [2.9065, 0.0, 6.13344], [0.0, 2.9065, 6.13344]]}, "structure_after_relaxing_A": {"symbols": ["O", "O", "O", "O", "O", "O", "O", "O", "O", "O", "O", "O", "Zr", "Zr", "Zr", "Ge", "Ba", "Pb", "Ba", "Pb"], "cell": [[5.813, 0.0, 0.0], [0.0, 5.813, 0.0], [-0.079433, 0.00192, 8.241352]], "positions": [[1.210337, 1.630431, 8.370498], [4.157668, 1.263498, 0.006381], [1.5759, 4.551421, 8.234971], [4.52323, 4.184488, -0.129146], [-0.046447, -0.086713, 2.081408], [2.802013, 2.970229, 2.188197], [1.490209, 1.511557, 4.039641], [4.277168, 1.545175, 4.102946], [1.456399, 4.269745, 4.138407], [4.243359, 4.303363, 4.201711], [5.780014, 0.088633, 6.159945], [2.931554, 2.84469, 6.053155], [0.0, -0.0, 0.0], [2.9065, 2.9065, -0.0], [-0.039716, 0.00096, 4.120676], [2.866784, 2.90746, 4.120676], [2.911506, 0.006603, 2.108198], [0.26219, 2.897568, 2.177399], [2.822062, -0.004684, 6.133154], [-0.341623, 2.917351, 6.063953]]}}], "superlattice": {"thicknesses_A": {"Ba₀.₅Pb₀.₅Zr₀.₇₅Ge₀.₂₅O₃": 22.7, "Ba₀.₅Sr₀.₅Hf₀.₅Sn₀.₅O₃": 26.7}, "atoms_held": [1, 3, 6, 8, 11, 14, 17, 20, 23, 26, 29, 31, 34, 36, 39, 42, 45, 48, 51, 53, 56, 59, 63, 66, 70, 73, 76, 79, 82, 85, 89, 92, 95, 98, 102, 105, 108, 111, 115, 118], "structure_before_relaxing_A": {"symbols": ["O", "O", "O", "O", "O", "O", "O", "O", "O", "O", "O", "O", "O", "O", "O", "O", "O", "O", "O", "O", "O", "O", "O", "O", "O", "O", "O", "O", "O", "O", "O", "O", "O", "Zr", "Zr", "Zr", "Zr", "Zr", "Zr", "Zr", "Zr", "Ge", "Ge", "Ge", "Ba", "Ba", "Ba", "Pb", "Pb", "Pb", "Ba", "Ba", "Pb", "Pb", "Pb", "O", "O", "O", "O", "O", "O", "O", "O", "O", "O", "O", "O", "O", "O", "O", "O", "O", "O", "O", "O", "O", "O", "O", "O", "O", "O", "O", "O", "O", "O", "O", "O", "O", "O", "O", "O", "O", "O", "O", "Hf", "Hf", "Hf", "Sn", "Sn", "Sn", "Sn", "Sn", "Sn", "Sn", "Hf", "Hf", "Hf", "Ba", "Ba", "Ba", "Sr", "Sr", "Sr", "Ba", "Ba", "Ba", "Ba", "Sr", "Sr", "Sr"], "cell": [[5.813, 0.0, 0.0], [0.0, 5.813, 0.0], [-0.217511, 0.007363, 49.386372]], "positions": [[1.28977, 1.628511, 0.129146], [1.210337, 1.630431, 8.370498], [1.130904, 1.632351, 16.61185], [4.078235, 1.265418, 8.247733], [3.998802, 1.267338, 16.489085], [1.437822, 4.556865, 49.379991], [1.5759, 4.551421, 8.234971], [1.496467, 4.553341, 16.476323], [4.443797, 4.186408, 8.112206], [4.364364, 4.188328, 16.353558], [5.766553, 5.726287, 2.081408], [5.68712, 5.728207, 10.32276], [5.607687, 5.730127, 18.564112], [2.802013, 2.970229, 2.188197], [2.72258, 2.972149, 10.429549], [2.643147, 2.974069, 18.670901], [1.490209, 1.511557, 4.039641], [1.410776, 1.513477, 12.280993], [1.331343, 1.515397, 20.522345], [4.277168, 1.545175, 4.102946], [4.197735, 1.547095, 12.344298], [4.118302, 1.549015, 20.58565], [1.456399, 4.269745, 4.138407], [1.376966, 4.271665, 12.379759], [1.297533, 4.273585, 20.621111], [4.243359, 4.303363, 4.201711], [4.163926, 4.305283, 12.443063], [4.084493, 4.307203, 20.684415], [5.780014, 0.088633, 6.159945], [5.700581, 0.090553, 14.401297], [2.931554, 2.84469, 6.053155], [2.852121, 2.84661, 14.294507], [2.772688, 2.84853, 22.535859], [-0.0, 0.0, -0.0], [5.733567, 0.00192, 8.241352], [5.654134, 0.00384, 16.482704], [2.827067, 2.90842, 8.241352], [2.747634, 2.91034, 16.482704], [5.773284, 0.00096, 4.120676], [5.693851, 0.00288, 12.362028], [5.614418, 0.0048, 20.60338], [2.866784, 2.90746, 4.120676], [2.787351, 2.90938, 12.362028], [2.707918, 2.9113, 20.60338], [2.911506, 0.006603, 2.108198], [2.832073, 0.008523, 10.34955], [2.75264, 0.010443, 18.590902], [0.26219, 2.897568, 2.177399], [0.182757, 2.899488, 10.418751], [0.103324, 2.901408, 18.660103], [2.822062, 5.808316, 6.133154], [2.742629, 5.810236, 14.374506], [5.471377, 2.917351, 6.063953], [5.391944, 2.919271, 14.305305], [5.312511, 2.921191, 22.546657], [1.149086, 1.553144, 24.482618], [1.149372, 1.553785, 32.704972], [1.149658, 1.554426, 40.927328], [4.088586, 1.41432, 24.722384], [4.088872, 1.414961, 32.94474], [4.089158, 1.415602, 41.167095], [4.306955, 1.40888, 0.003078], [1.287676, 4.40956, 24.716228], [1.287962, 4.410201, 32.938584], [1.288248, 4.410842, 41.160938], [4.227177, 4.270736, 24.955996], [4.227463, 4.271377, 33.17835], [4.227749, 4.272018, 41.400705], [4.445546, 4.265296, 0.236689], [-0.077509, 0.206109, 26.780585], [-0.077223, 0.20675, 35.00294], [-0.076937, 0.207391, 43.225296], [2.482005, 2.776515, 26.769183], [2.482291, 2.777156, 34.991538], [2.482577, 2.777797, 43.213894], [1.139375, 1.546029, 29.067178], [1.139661, 1.54667, 37.289534], [1.139947, 1.547311, 45.511889], [4.095869, 1.404997, 28.824904], [4.096155, 1.405638, 37.047259], [4.096441, 1.406279, 45.269614], [1.280679, 4.419523, 28.836064], [1.280965, 4.420164, 37.05842], [1.281251, 4.420805, 45.280774], [4.237173, 4.278492, 28.59379], [4.237459, 4.279133, 36.816144], [4.237745, 4.279774, 45.0385], [5.453771, 5.61777, 22.658028], [5.454057, 5.618411, 30.880383], [5.454343, 5.619052, 39.102738], [5.454629, 5.619693, 47.325094], [2.894543, 3.048006, 30.891786], [2.894829, 3.048647, 39.11414], [2.895115, 3.049288, 47.336496], [5.594631, 0.00544, 24.719306], [5.594917, 0.006081, 32.941662], [5.595203, 0.006722, 41.164016], [2.688131, 2.91194, 24.719306], [2.688417, 2.912581, 32.941662], [2.688703, 2.913222, 41.164016], [2.9065, 2.9065, -0.0], [5.594774, 0.00576, 28.830484], [5.59506, 0.006401, 37.05284], [5.595346, 0.007042, 45.275194], [2.688274, 2.91226, 28.830484], [2.68856, 2.912901, 37.05284], [2.688846, 2.913542, 45.275194], [2.707101, 5.799297, 26.774773], [2.707387, 5.799938, 34.997128], [2.707673, 5.800579, 43.219483], [5.622973, 2.881903, 26.77476], [5.623259, 2.882544, 34.997115], [-0.189455, 2.883185, 43.21947], [2.669161, 0.024583, 22.66384], [2.669447, 0.025224, 30.886196], [2.669733, 0.025865, 39.10855], [2.670019, 0.026506, 47.330906], [5.566575, 2.942618, 30.886208], [5.566861, 2.943259, 39.108562], [5.567147, 2.9439, 47.330918]]}, "structure_after_relaxing_A": {"symbols": ["O", "O", "O", "O", "O", "O", "O", "O", "O", "O", "O", "O", "O", "O", "O", "O", "O", "O", "O", "O", "O", "O", "O", "O", "O", "O", "O", "O", "O", "O", "O", "O", "O", "Zr", "Zr", "Zr", "Zr", "Zr", "Zr", "Zr", "Zr", "Ge", "Ge", "Ge", "Ba", "Ba", "Ba", "Pb", "Pb", "Pb", "Ba", "Ba", "Pb", "Pb", "Pb", "O", "O", "O", "O", "O", "O", "O", "O", "O", "O", "O", "O", "O", "O", "O", "O", "O", "O", "O", "O", "O", "O", "O", "O", "O", "O", "O", "O", "O", "O", "O", "O", "O", "O", "O", "O", "O", "O", "O", "Hf", "Hf", "Hf", "Sn", "Sn", "Sn", "Sn", "Sn", "Sn", "Sn", "Hf", "Hf", "Hf", "Ba", "Ba", "Ba", "Sr", "Sr", "Sr", "Ba", "Ba", "Ba", "Ba", "Sr", "Sr", "Sr"], "cell": [[5.813, 0.0, 0.0], [0.0, 5.813, 0.0], [-0.217511, 0.007363, 49.386372]], "positions": [[1.55233, 1.360893, -0.059806], [1.210337, 1.630431, 8.370498], [1.209602, 1.554703, 16.571977], [4.078235, 1.265418, 8.247733], [4.043389, 1.281344, 16.483075], [1.098765, 4.209295, 49.405486], [1.5759, 4.551421, 8.234971], [1.516715, 4.550155, 16.458626], [4.443797, 4.186408, 8.112206], [4.408694, 4.149, 16.419209], [5.835729, 5.675541, 2.092132], [5.68712, 5.728207, 10.32276], [5.610373, 5.634102, 18.578573], [2.700705, 2.912346, 2.187639], [2.72258, 2.972149, 10.429549], [2.882452, 2.949957, 18.662958], [1.482509, 1.504643, 4.139768], [1.410776, 1.513477, 12.280993], [1.413912, 1.527819, 20.609604], [4.219369, 1.512156, 4.094162], [4.197735, 1.547095, 12.344298], [4.166004, 1.509044, 20.603005], [1.43944, 4.259978, 4.110814], [1.376966, 4.271665, 12.379759], [1.412646, 4.322068, 20.612471], [4.235061, 4.275631, 4.16096], [4.163926, 4.305283, 12.443063], [4.212485, 4.240848, 20.588826], [5.75998, -0.122627, 6.143581], [5.700581, 0.090553, 14.401297], [2.913673, 2.886561, 6.061634], [2.852121, 2.84661, 14.294507], [2.922687, 2.962774, 22.53508], [-0.030255, 0.023516, -0.008319], [5.733567, 0.00192, 8.241352], [5.661399, 0.02976, 16.479062], [2.827067, 2.90842, 8.241352], [2.697801, 2.911093, 16.483635], [5.761949, 0.164721, 4.115845], [5.693851, 0.00288, 12.362028], [5.691908, 0.1332, 20.610913], [2.843246, 2.931773, 4.140466], [2.787351, 2.90938, 12.362028], [2.710658, 2.959758, 20.593419], [2.89781, 0.023369, 2.100108], [2.832073, 0.008523, 10.34955], [2.7319, 0.046884, 18.584917], [0.227945, 3.164604, 2.167874], [0.182757, 2.899488, 10.418751], [-0.419443, 3.137404, 18.660735], [2.818633, 5.826709, 6.133087], [2.742629, 5.810236, 14.374506], [5.518773, 3.165805, 6.043324], [5.391944, 2.919271, 14.305305], [5.379124, 3.118654, 22.541091], [1.293676, 1.432324, 24.589521], [1.149372, 1.553785, 32.704972], [1.159913, 1.543288, 40.940742], [4.165267, 1.463057, 24.711082], [4.088872, 1.414961, 32.94474], [4.09891, 1.423494, 41.158251], [4.425792, 1.554226, -0.008548], [1.271939, 4.353811, 24.730419], [1.287962, 4.410201, 32.938584], [1.278645, 4.39941, 41.163189], [4.186687, 4.319657, 24.799074], [4.227463, 4.271377, 33.17835], [4.219689, 4.279183, 41.393092], [4.214273, 4.464359, 0.08364], [-0.112812, 0.144854, 26.772826], [-0.077223, 0.20675, 35.00294], [-0.104926, 0.194932, 43.222728], [2.568748, 2.811973, 26.749217], [2.482291, 2.777156, 34.991538], [2.504713, 2.786002, 43.216879], [1.123839, 1.568014, 29.012784], [1.139661, 1.54667, 37.289534], [1.074048, 1.603229, 45.463782], [4.077787, 1.368061, 28.827301], [4.096155, 1.405638, 37.047259], [4.036425, 1.353621, 45.287829], [1.324141, 4.445373, 28.819798], [1.280965, 4.420164, 37.05842], [1.324484, 4.471742, 45.266089], [4.285955, 4.240073, 28.616586], [4.237459, 4.279133, 36.816144], [4.278463, 4.233083, 45.104535], [5.570578, 5.652063, 22.636571], [5.473834, 5.624141, 30.878144], [5.454343, 5.619052, 39.102738], [5.520151, 5.672169, 47.319223], [2.887863, 3.039068, 30.886419], [2.894829, 3.048647, 39.11414], [2.788119, 2.994644, 47.352137], [5.639377, 0.027686, 24.721025], [5.594917, 0.006081, 32.941662], [5.592702, 0.004095, 41.160112], [2.694202, 2.900796, 24.676258], [2.688417, 2.912581, 32.941662], [2.691004, 2.912427, 41.164739], [2.910796, 2.91156, 0.046295], [5.604105, -0.001022, 28.828677], [5.59506, 0.006401, 37.05284], [5.593124, 0.012048, 45.266388], [2.70577, 2.911773, 28.81512], [2.68856, 2.912901, 37.05284], [2.676095, 2.906872, 45.286882], [2.724735, 5.80192, 26.753415], [2.707387, 5.799938, 34.997128], [2.707458, 5.796908, 43.216717], [5.635356, 2.898806, 26.739339], [5.623259, 2.882544, 34.997115], [-0.184871, 2.881, 43.221016], [2.72809, 0.029092, 22.638322], [2.67127, 0.026196, 30.881474], [2.669733, 0.025865, 39.10855], [2.671024, 0.011214, 47.336768], [5.570272, 2.941277, 30.875139], [5.566861, 2.943259, 39.108562], [5.566428, 2.958909, 47.347363]]}}, "run_times": ["r²SCAN relaxation of a strained layer in the DFT code, 4 runs (20 atoms): 63 to 206 s each on 16 vCPUs (AMD EPYC, Intel Xeon).", "r²SCAN bands and permittivity of a strained layer in the DFT code, 2 runs (20 atoms): 97 to 232 s each on 16 vCPUs (AMD EPYC, Intel Xeon).", "r²SCAN, HSE06, dielectric-dependent hybrid and spin–orbit levels of a strained layer in the DFT code, 2 runs (20 atoms): 206 to 597 s each on 16 vCPUs (AMD EPYC, Intel Xeon).", "r²SCAN relaxation of the superlattice (120 atoms): 389 s on 16 vCPUs (Intel Xeon)."]}